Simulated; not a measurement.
{"what": "The passage of one Cr atom through monolayer 1H-MoS₂ with O in place of one S of the upper face.", "series": ["Metals through monolayer 1H-MoS₂ with O in place of one S of the upper face (the metal changes)", "Cr through openings in monolayer 1H-MoS₂ (the opening changes)", "Cr through sheets with O in place of one chalcogen of the upper face (the sheet changes)"], "method": "Plane-wave PAW DFT in our DFT code, with a smooth cutoff about 540 eV, Gaussian smearing of 0.01 eV, a dipole correction and a search for lower electronic states at each minimum and top. Structures, and every value that names no other method, are from r²SCAN+rVV10 on Γ alone, at its own lattice constant. The values of HSE06+rVV10, rev-vdW-DF2, RPBE are single points at those structures, and not their own minima or saddles. HSE06's rVV10 has our DFT code's own fitted damping. RPBE has no dispersion. Each value under energies includes the change that r²SCAN+rVV10 gave on a Γ-centred 3×3 k-mesh. The periodic cell is neutral, with one guest, and the sheet free-standing, with no substrate, metal film or field. Energies are static, with no zero-point or thermal terms, and with collinear spin and no spin–orbit coupling.", "search": "The learned potential PET-MAD-S 1.6 proposed the structures: it dropped the atom on up to ten spots of each face (or of one, where they're alike) and put it at 16 random places in the sheet, all within 2.4 Å of the defect's middle, and relaxed 14 ways through, of which 2 had their minima relaxed in DFT. The minima and tops given here were then relaxed in r²SCAN+rVV10, with every atom free and the cell fixed, the tops by a climbing elastic band. The atom was also dropped into the widest channel in r²SCAN+rVV10 itself. The path is the lowest over all those hops, which may be joined through copies by symmetry. Hops that looked far lower than the highest weren't climbed. No path was tried on which the atom stays behind in place of one of the sheet's, so a lower route may exist. The landings and the path were chosen on the coarser k-mesh. In choosing the deepest minimum, one more within 0.15 eV of the lowest was also compared on the finer one.", "lab_check": "The barriers are unchecked, as we found no measured one for a metal's passage through a known opening. Against related measurements, mostly on supported sheets or bulk crystals, r²SCAN+rVV10 missed two of our marks. Taking a top under the free atom's energy plus 0.3 eV as passable, it gave 4 of 5 reported outcomes (3 of them inferred with DFT's help), but not the only one that was blocked, Au at bilayer silica. For K on graphene it gave a binding 46% (0.46 eV) stronger, and a height just over 7% lower, than those on graphite, against marks of 25% and 7%. It met our marks on 6 bond lengths in graphene's holes (1.2% off on average; 4 are EXAFS fits of N-doped carbon powders) and on adatoms' sites and magnetism (5 of 6 right, but not Co's site).", "known_errors": "The search can miss a lower path or minimum. A second one, with other random starts and twice the effort, moved 5 of 58 random cases' barriers by over 0.1 eV: one down by 0.4 eV (53%), and four up by 8 to 14%. Another learned potential led DFT to a barrier over 0.1 eV lower in 2 of 27 (by 4 to 5%), and to such a deeper minimum in 1 of 28 (by 7% of its binding). Cells about twice as large moved 10 barriers by 0.05 eV on average (1.5% of their mean, but 45% of the smallest), and their binding energies by up to 7%, though the cases that depend most on the k-mesh weren't among them. In 4 cases VASP, on the same structures, differed by up to 0.02 eV in the barrier (at most 8%) and up to 0.13 eV in the binding energy (29% of that one).", "definitions": "A minimum counts if the guest has pulled none of the sheet's atoms from its place and lies within 3.2 Å of the defect's axis, or else only where no other was found. A landing is the lowest such one that an atom dropped from that side relaxed into, which can lie within the sheet, or at which the proposed paths stopped at over 2.1 Å from the middle on that side, if the way from there has the same top. A barrier is the path's top over that landing, so it leaves out the energy to get away again afterwards. The binding energy is the free atom's and the empty sheet's, less that of the deepest minimum that counts, which needn't lie on the path. A height is over the sheet's middle plane, as that lies about the atom. The solid metal is antiferromagnetic bcc Cr.", "empty_sheet": {"cell": "Mo27S53O1", "unstrained_lattice_constant_A": 3.172, "faces_are_alike": false, "widest_straight_channel_radius_to_the_nuclei_A": 1.78, "cell_moment_muB": {"r²SCAN+rVV10": 0.0, "HSE06+rVV10": 0.0, "rev-vdW-DF2": 0.0, "RPBE": 0.0}, "highest_filled_and_lowest_empty_level_from_the_upper_vacuum_eV": {"r²SCAN+rVV10": [-6.13, -4.46], "HSE06+rVV10": [-6.46, -4.34]}, "about": "This is the lowest form that was found from starts near the plain cut. One whose atoms have hopped to other sites could be lower.", "largest_move_as_the_opening_relaxed_A": 0.18}, "free_atom_moment_muB": {"r²SCAN+rVV10": 6.0, "HSE06+rVV10": 6.0, "rev-vdW-DF2": 6.0, "RPBE": 6.0}, "outcome": "In r²SCAN+rVV10 the cell's moment is 6 μB at the upper landing and 0 at the top, so the barrier assumes that the spin changes freely on the way.", "energies": {"barrier_from_above_eV": {"r²SCAN+rVV10": 3.21, "HSE06+rVV10": 3.61, "rev-vdW-DF2": 2.35, "RPBE": 2.66}, "barrier_from_below_eV": {"r²SCAN+rVV10": 3.08, "HSE06+rVV10": 3.53, "rev-vdW-DF2": 2.21, "RPBE": 2.62}, "binding_energy_eV": {"r²SCAN+rVV10": 1.53, "HSE06+rVV10": 1.48, "rev-vdW-DF2": 1.63, "RPBE": 0.93}, "top_over_the_free_atom_eV": {"r²SCAN+rVV10": 1.71, "HSE06+rVV10": 2.29, "rev-vdW-DF2": 0.84, "RPBE": 1.78}, "top_over_the_deepest_minimum_eV": {"r²SCAN+rVV10": 3.24, "HSE06+rVV10": 3.77, "rev-vdW-DF2": 2.46, "RPBE": 2.71}, "deepest_minimum_over_the_solid_metal_eV": {"r²SCAN+rVV10": 2.22}, "top_over_the_solid_metal_eV": {"r²SCAN+rVV10": 5.45}, "deepest_minimum_over_an_adatom_on_the_perfect_sheet_eV": {"r²SCAN+rVV10": -0.16, "HSE06+rVV10": -0.26, "rev-vdW-DF2": -0.24, "RPBE": -0.09}, "top_over_an_adatom_on_the_perfect_sheet_eV": {"r²SCAN+rVV10": 3.08, "HSE06+rVV10": 3.5, "rev-vdW-DF2": 2.22, "RPBE": 2.62}}, "agreement": {"barrier_from_above": "The 4 functionals span 1.26 eV (39% of r²SCAN+rVV10's value), and agree on the sign.", "binding_energy": "The 4 functionals span 0.70 eV (46% of r²SCAN+rVV10's value), and agree on the sign.", "top_over_the_free_atom": "The 4 functionals span 1.45 eV (85% of r²SCAN+rVV10's value), and agree on the sign."}, "rates": {"about": "log₁₀ of the passages a second of an atom at the upper landing, by Arrhenius's law with an assumed, and not calculated, attempt frequency of 10¹³ per second. It leaves out getting away on the far side, and the atom's leaving by easier ways.", "at_100_C": {"r²SCAN+rVV10": -30.4, "HSE06+rVV10": -35.8, "rev-vdW-DF2": -18.7, "RPBE": -22.9, "spread_in_decades": 17.0}, "at_400_C": {"r²SCAN+rVV10": -11.0, "HSE06+rVV10": -14.0, "rev-vdW-DF2": -4.6, "RPBE": -6.9, "spread_in_decades": 9.4}}, "landing_from_above": {"height_A": 2.81, "nearest_neighbours_A": {"O": [2.07], "S": [2.48, 2.48], "Mo": [2.92]}, "guest_hirshfeld_moment_muB": 4.59, "guest_bader_charge_e": 0.81, "largest_move_of_a_sheet_atom_A": 0.09, "cell_moment_muB": {"r²SCAN+rVV10": 6.0, "HSE06+rVV10": 4.0, "rev-vdW-DF2": 6.0, "RPBE": 6.0}, "highest_filled_and_lowest_empty_level_from_the_upper_vacuum_eV": {"r²SCAN+rVV10": [-4.4, -4.29], "HSE06+rVV10": [-4.27, -3.92]}}, "landing_from_below": {"height_A": -3.1, "nearest_neighbours_A": {"S": [2.4, 2.41, 2.41], "Mo": [3.09]}, "guest_hirshfeld_moment_muB": 4.55, "guest_bader_charge_e": 0.78, "largest_move_of_a_sheet_atom_A": 0.09, "cell_moment_muB": {"r²SCAN+rVV10": 6.0, "HSE06+rVV10": 6.0, "rev-vdW-DF2": 6.0, "RPBE": 6.0}, "highest_filled_and_lowest_empty_level_from_the_upper_vacuum_eV": {"r²SCAN+rVV10": [-4.67, -4.48], "HSE06+rVV10": [-4.83, -4.36]}}, "deepest_minimum": {"height_A": 2.32, "nearest_neighbours_A": {"O": [1.83], "S": [2.45, 2.45], "Mo": [2.66]}, "guest_hirshfeld_moment_muB": 3.8, "guest_bader_charge_e": 1.09, "sheet_bonds_opened": ["Mo–O from 2.06 to 2.93 Å"], "largest_move_of_a_sheet_atom_A": 0.64, "cell_moment_muB": {"r²SCAN+rVV10": 4.0, "HSE06+rVV10": 4.0, "rev-vdW-DF2": 4.0, "RPBE": 4.0}, "highest_filled_and_lowest_empty_level_from_the_upper_vacuum_eV": {"r²SCAN+rVV10": [-5.26, -4.13], "HSE06+rVV10": [-5.6, -3.99]}}, "top_of_the_path": {"height_A": -0.91, "nearest_neighbours_A": {"S": [2.15, 2.28, 2.3, 2.44], "Mo": [2.36, 2.41, 2.87]}, "guest_hirshfeld_moment_muB": 1.45, "guest_bader_charge_e": 0.97, "sheet_bonds_opened": ["Mo–S from 2.40 to 4.12 Å", "Mo–S from 2.41 to 2.91 Å"], "largest_move_of_a_sheet_atom_A": 0.94, "cell_moment_muB": {"r²SCAN+rVV10": 0.0, "HSE06+rVV10": 2.0, "rev-vdW-DF2": 0.0, "RPBE": 0.0}, "highest_filled_and_lowest_empty_level_from_the_upper_vacuum_eV": {"r²SCAN+rVV10": [-5.41, -5.15], "HSE06+rVV10": [-5.9, -5.03]}, "energy_of_bending_the_sheet_alone_eV": 6.01}, "path": {"about": "From above to below, in r²SCAN+rVV10, without the finer mesh. Energies count from the landing from above, and the images' include the smearing's entropy.", "steps": [{"minimum_eV": 0.0, "height_A": 2.81, "nearest_neighbours_A": {"O": [2.07], "S": [2.48, 2.48], "Mo": [2.92]}}, {"hop": "climbed", "top_eV": 0.43, "images_height_A": [2.81, 2.96, 3.15, 3.3, 3.38, 3.43, 3.42, 3.31, 3.2], "images_eV": [0.0, 0.08, 0.23, 0.34, 0.4, 0.43, 0.42, 0.33, 0.28], "images_cell_moment_muB": [6.0, 6.0, 6.0, 6.0, 6.0, 6.0, 6.0, 6.0, 6.0]}, {"minimum_eV": 0.28, "height_A": 3.2, "nearest_neighbours_A": {"S": [2.45, 2.46, 2.46]}}, {"hop": "climbed", "top_eV": 1.42, "images_height_A": [3.2, 2.86, 2.59, 2.35, 2.17, 1.95, 1.73, 1.97, 2.1], "images_eV": [0.28, 0.45, 0.67, 0.95, 1.29, 1.4, 1.42, 1.37, 1.33], "images_cell_moment_muB": [6.0, 6.0, 4.0, 4.0, 4.0, 2.0, 2.0, 2.0, 2.0]}, {"minimum_eV": 1.33, "height_A": 2.1, "nearest_neighbours_A": {"S": [2.04, 2.42, 2.45], "Mo": [2.67, 2.79]}}, {"hop": "climbed", "top_eV": 2.84, "images_height_A": [2.1, 1.71, 1.0, 0.63, 0.25, 0.05], "images_eV": [1.33, 1.43, 2.38, 2.84, 2.55, 2.37], "images_cell_moment_muB": [2.0, 2.0, 0.0, 0.0, 0.0, 2.0]}, {"minimum_eV": 2.37, "height_A": 0.05, "nearest_neighbours_A": {"Mo": [2.29, 2.29, 2.29], "S": [2.31, 2.31, 2.37, 2.37, 2.37, 2.41]}}, {"hop": "climbed", "top_eV": 3.04, "images_height_A": [0.05, -0.22, -0.67, -1.06, -1.61, -2.09, -2.6, -3.21], "images_eV": [2.37, 2.63, 3.04, 2.56, 1.52, 1.39, 0.77, 0.29], "images_cell_moment_muB": [2.0, 0.0, 0.0, 0.0, 2.0, 2.0, 4.0, 6.0]}, {"minimum_eV": 0.29, "height_A": -3.21, "nearest_neighbours_A": {"S": [2.47, 2.47, 2.47]}}, {"hop": "climbed", "top_eV": 3.14, "images_height_A": [-3.21, -2.48, -1.89, -1.27, -0.91, -0.97, -0.87, -0.94, -1.39], "images_eV": [0.29, 0.91, 1.34, 1.85, 3.14, 2.12, 2.32, 2.03, 0.84], "images_cell_moment_muB": [6.0, 4.0, 2.0, 2.0, 0.0, 2.0, 0.0, 0.0, 0.0], "its_dips_relaxed": [{"minimum_eV": 2.08, "height_A": -0.96, "nearest_neighbours_A": {"S": [2.15, 2.27, 2.29, 2.29], "Mo": [2.29, 2.82, 2.88]}}]}, {"minimum_eV": 0.84, "height_A": -1.39, "nearest_neighbours_A": {"Mo": [2.05], "S": [2.17, 2.17, 2.19]}}, {"hop": "climbed", "top_eV": 1.59, "images_height_A": [-1.39, -1.57, -2.15, -2.69, -3.1], "images_eV": [0.84, 1.39, 1.59, 0.46, 0.12], "images_cell_moment_muB": [0.0, 2.0, 4.0, 4.0, 6.0]}, {"minimum_eV": 0.12, "height_A": -3.1, "nearest_neighbours_A": {"S": [2.4, 2.41, 2.41], "Mo": [3.09]}}], "crosses_this_far_from_the_axis_A": 3.6, "higher_paths_tops_eV": [3.19]}, "structures": {"about": "Cartesian positions in Å, from r²SCAN+rVV10, of the guest and of 24 of the sheet's atoms about its way.", "cell": [[14.276, 8.242, 0.0], [-14.276, 8.242, 0.0], [0.0, 0.0, 17.0]], "empty": ["Mo 3.16 -1.82 -0.02", "Mo 1.52 0.88 -0.08", "S 3.10 0.01 1.53", "S 3.17 0.01 -1.58", "Mo 4.74 0.92 0.00", "Mo -1.52 0.88 -0.08", "O 0.00 0.00 1.00", "S 0.00 0.00 -1.73", "S -1.55 2.68 1.53", "S -1.60 2.74 -1.58", "Mo 0.00 3.64 -0.02", "S 1.55 2.68 1.53", "S 1.60 2.74 -1.58", "S 0.00 5.46 1.56", "Mo 3.17 3.65 0.00", "S 4.75 2.74 1.57", "S 4.76 2.75 -1.55", "S -1.54 -2.68 1.53", "S -1.57 -2.75 -1.58", "Mo 0.00 -1.75 -0.08", "S 1.54 -2.68 1.53", "S 1.57 -2.75 -1.58", "S -3.10 0.01 1.53", "S -3.17 0.01 -1.58"], "landing_from_above": ["Cr 1.02 0.59 2.78", "Mo 3.15 -1.83 -0.02", "Mo 1.53 0.88 -0.09", "S 3.11 -0.01 1.57", "S 3.18 0.01 -1.57", "Mo 4.75 0.93 0.00", "Mo -1.54 0.89 -0.07", "O -0.01 -0.01 1.08", "S 0.00 0.00 -1.70", "S -1.56 2.68 1.53", "S -1.60 2.74 -1.58", "Mo -0.01 3.64 -0.02", "S 1.54 2.70 1.57", "S 1.60 2.75 -1.57", "S 0.00 5.47 1.55", "Mo 3.18 3.65 0.00", "S 4.76 2.75 1.57", "S 4.77 2.75 -1.55", "S -1.55 -2.69 1.53", "S -1.58 -2.76 -1.58", "Mo 0.00 -1.77 -0.07", "S 1.54 -2.69 1.53", "S 1.58 -2.76 -1.58", "S -3.10 0.00 1.53", "S -3.17 0.01 -1.58"], "landing_from_below": ["Cr 1.65 0.95 -3.19", "Mo 3.15 -1.84 -0.03", "Mo 1.52 0.88 -0.10", "S 3.10 0.01 1.50", "S 3.21 -0.01 -1.62", "Mo 4.76 0.93 0.00", "Mo -1.54 0.89 -0.09", "O 0.00 0.00 0.95", "S -0.05 -0.03 -1.80", "S -1.55 2.68 1.52", "S -1.62 2.75 -1.59", "Mo -0.02 3.65 -0.03", "S 1.56 2.67 1.50", "S 1.60 2.79 -1.62", "S 0.00 5.46 1.56", "Mo 3.19 3.65 0.00", "S 4.75 2.74 1.56", "S 4.78 2.76 -1.56", "S -1.54 -2.69 1.53", "S -1.58 -2.77 -1.58", "Mo 0.00 -1.78 -0.09", "S 1.54 -2.69 1.52", "S 1.57 -2.77 -1.59", "S -3.10 0.01 1.53", "S -3.19 0.01 -1.58"], "deepest_minimum": ["Cr -0.92 0.53 2.33", "Mo 3.19 -1.84 -0.01", "Mo 1.58 0.85 0.04", "S 3.21 -0.02 1.56", "S 3.17 0.01 -1.55", "Mo 4.77 0.91 0.01", "Mo -1.71 0.98 -0.17", "O 0.44 -0.25 1.38", "S -0.02 0.01 -1.54", "S -1.61 2.73 1.50", "S -1.60 2.84 -1.64", "Mo -0.01 3.66 -0.01", "S 1.54 2.69 1.58", "S 1.59 2.70 -1.52", "S -0.01 5.49 1.55", "Mo 3.16 3.64 0.03", "S 4.76 2.74 1.58", "S 4.75 2.75 -1.54", "S -1.56 -2.68 1.58", "S -1.54 -2.73 -1.52", "Mo 0.06 -1.79 0.04", "S 1.63 -2.77 1.56", "S 1.58 -2.75 -1.55", "S -3.17 0.03 1.50", "S -3.26 -0.04 -1.64"], "top_of_the_path": ["Cr 2.37 1.88 -1.05", "Mo 3.30 -1.94 0.17", "Mo 1.57 0.17 0.38", "S 3.38 -0.16 1.82", "S 3.26 -0.18 -1.45", "Mo 4.81 0.83 0.06", "Mo -1.58 0.87 -0.13", "O -0.21 -0.09 1.10", "S 0.05 -0.05 -1.65", "S -1.47 2.69 1.40", "S -1.64 2.72 -1.69", "Mo -0.02 3.75 -0.26", "S 1.63 2.58 1.01", "S 1.37 3.33 -2.27", "S 0.02 5.44 1.46", "Mo 3.22 3.94 -0.11", "S 4.68 2.82 1.49", "S 4.62 2.65 -1.64", "S -1.67 -2.74 1.58", "S -1.62 -2.81 -1.61", "Mo -0.16 -1.85 -0.02", "S 1.49 -2.70 1.62", "S 1.61 -2.76 -1.43", "S -3.12 0.00 1.48", "S -3.19 -0.02 -1.63"]}, "notes_on_the_results": {"doubts": ["The path crosses the sheet about 3.6 Å from the defect's middle, and so beside the opening."]}, "run_times": ["relaxation with r²SCAN+rVV10 in our DFT code (3 atoms): 6 s on 8 vCPUs (AMD EPYC).", "starting structures, relaxed by the learned potential PET-MAD-S 1.6 (81 atoms): 47 s on 4 vCPUs (AMD EPYC).", "r²SCAN+rVV10 relaxations in our DFT code, with searches for lower electronic states, 23 runs (81 to 82 atoms): 110 to 1,169 s each on 16 vCPUs (AMD EPYC, Intel Xeon).", "a search for resting places and paths, by the learned potential PET-MAD-S 1.6 (82 atoms): 2,497 s on 8 vCPUs (AMD EPYC).", "r²SCAN+rVV10 climbing elastic band in our DFT code, with a search for lower electronic states at its top, 10 runs (82 atoms): 1,329 to 4,427 s each on 16 vCPUs (AMD EPYC, Intel Xeon).", "single points in our DFT code, with searches for lower electronic states, by r²SCAN+rVV10, rev-vdW-DF2, RPBE, 7 runs (1 to 82 atoms): 54 to 884 s each on 16 vCPUs (AMD EPYC, AMD EPYC 9755, Intel Xeon).", "HSE06+rVV10 single point in our DFT code, started from r²SCAN+rVV10's, with searches for lower electronic states, 6 runs (1 to 82 atoms): 17 to 64 s each on one H200.", "single points in our DFT code, with searches for lower electronic states, by r²SCAN+rVV10 (81 atoms): 185 s on 16 vCPUs (AMD EPYC).", "r²SCAN+rVV10 relaxation of the solid metal in our DFT code (2 atoms): 28 s on 8 vCPUs (AMD EPYC)."]}